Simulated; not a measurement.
{"property": "core-level binding energies and their shifts (XPS)", "surface": "bare amorphous Al₂O₃", "species": "Hacac (acetylacetone (enol)), after a reaction on the surface. It is split into C5H7O2 (bonded to the surface's Al) and H (bonded to the surface's O). Within the adsorbate 1 O–H bond opened. Within the slab 1 Al–O bond opened and 1 Al–O bond formed.", "structure_from": "r²SCAN+rVV10 in our DFT code relaxed it, after a search with a learned potential. That search was for the whole adsorbate and met this product on the way, so other products may lie lower, and the barrier to it wasn't calculated. In that functional it lies at -3.03 eV from the clean slab and the free adsorbate.", "series": ["Core levels of the products of the adsorption of Hacac on bare Al₂O₃, changing its form and face", "Core levels of the products of the adsorption of Hacac on amorphous Al₂O₃, changing how the surface is ended"], "slab": "The slab was cut from a glass that the learned potential PET-MAD-S 1.6 quenched from the melt, and that r²SCAN+rVV10 relaxed to zero stress. Its lower part is held, and carries three split water molecules. That potential placed the water, and annealed the slab, and r²SCAN+rVV10 then chose among several forms. Here its cell has 36 Al, 59 O, 14 H and 5 C in all, on 1.11 nm², which makes 0.90 of the added species per nm². This is one patch of 1.1 nm² of one glass, whose sites differ from each other and from other patches'.", "definition": "A binding energy is the energy that takes one electron out of that atom's core shell, with the other electrons relaxed and the nuclei held, as in the main line of an X-ray photoelectron spectrum (XPS). It counts from the clean face's vacuum level, with the substrate's own lines held where they are on the clean face, as spectra are aligned in practice. A measured spectrum counts from the sample's Fermi level, and so lies several eV lower, so it's the distances between the lines here, the substrate's included, that compare with one. A shift is this line less the other, so that a positive one is a higher binding energy. Its initial-state part is the change in the depth of the shell's Kohn–Sham level without a hole, and its final-state part is the rest, which is negative where the hole is better screened. Satellites, multiplets and vibrations are left out.", "method": "Plane-wave PAW DFT in VASP 6.6.1, in r²SCAN, HSE06 and PBEsol, all on that one structure, with a cutoff of 450 eV, real-space projectors, Gaussian smearing of 0.05 eV, the Γ point, and the Coulomb kernel cut off across the vacuum. The PAW files are Al_GW, O, H and C. Each energy is the difference of two self-consistent total energies, with and without the hole (ΔSCF). The hole is spherical and has no spin, and the rest of the core is frozen. The runs have no spin. The electron leaves the slab. Our own classical correction turns the thin slab, with a hole in every cell, into a thick solid with one hole. It treats the hole as a charge in a layered dielectric (after Komsa and Pasquarello, Phys. Rev. Lett. 110, 095505, 2013), whose permittivity is the slab's own answer to a field in r²SCAN. With a hole the bands' fillings are held, with few or no empty bands, so VASP's warnings of too few bands and of their order are expected. The energy is minimised until a step gains under 3 meV, or for at most 16 steps (twice, if those still gain over 30), in PBEsol from the ground state's orbitals, and then in each other functional from the last one's. That aims at the state which grows out of the ground state, though where the hole pulls an empty level down, electrons can drift into it. Charges are Bader's, from critic2, and count the hole's own. They're only a rough guide to a shift, since a hole makes its atom's basin swell, and the border between two atoms of one element moves easily. So a species' gain of Bader electrons overstates what the hole draws from the slab, most of all where its atom is bonded to the surface. A bond here is a distance within about 0.4 Å of the sum of two covalent radii.", "scale": "The calculation gives only differences, so each functional is made to match one measured line of each element, which no shift depends on: O 1s at 539.9 eV in H2O gas (as given by Ozaki et al., 2016); C 1s at 290.84 eV in CH4 gas (as given by Wang and Chong, 2025); Al 2p3/2 at 72.7 eV from the Fermi level in aluminium (as given by Preobrajenski et al., 2021), with HSE06 made to match r²SCAN on AlCl3 gas instead. ", "known_errors": "Our lab check was on OH, water and small molecules on oxides, half of them on TiO₂. r²SCAN missed 14 measured shifts between two lines of one element in one sample by 0.30 eV on average, or 11% of their mean size (HSE06 by 0.31 eV and PBEsol by 0.29 eV), and by 1.1 at most, and had the right sign in 14 of the 14 of 0.2 eV or more. It missed 4 distances between lines of unlike elements by 0.34 eV on average, or 0.16% (HSE06 by 0.26 eV and PBEsol by 0.53 eV), and by 0.5 at most. That met our own marks. The scale of Al is set in a metallic crystal, and carries over to other materials less well. On such scales r²SCAN's binding energies of gases were off from measurements by -0.1 to +0.1 eV for Sn, -1.2 to -0.3 eV for Ti, -1.1 to -0.3 eV for Cr, +0.3 to +0.4 eV for Fe and +0.2 to +0.9 eV for Co (at most 0.3%), and no other element was tested. A distance between such a line and another element's has that error too, and shifts between like compounds should be surer. On the molecules by which we chose the PAW files, r²SCAN's shifts differed on average from those of all-electron PySCF, whose whole core relaxes, by 0.03 eV for O (2%; 8 molecules; 0.05 eV in the final-state part alone), 0.05 eV for C (1%; 10 molecules; 0.03 eV in the final-state part alone) and 0.15 eV for Al (6%; 6 molecules; 0.09 eV in the final-state part alone). In tests on a few insulators and semiconductors, a line moved by 0.03 eV on average and 0.16 at most with the holes twice as far apart, at the same coverage (21 holes, in PBEsol); by 0.03 eV on average and 0.10 at most with a thicker slab (9 holes, in PBEsol); by 0.01 eV on average and 0.08 at most with a finer k-mesh (15 holes, in PBEsol); by 0.03 eV on average and 0.13 at most with a cutoff of 600 eV and exact projectors (9 holes, in r²SCAN). Between our thin slabs of one compound, the distance of the substrate's own lines from each other varies by up to about 0.4 eV (0.7 in SrTiO₃). No shift of a surface species from a free molecule was checked against measurements, and such a one also has the error of the face's vacuum level. The lines are for this coverage, and include the field of the species in the other cells. In three PBEsol tests outside metals, a quarter of the coverage moved a line by 0.14 to 0.37 eV, or 14 to 27% of the species' change to the vacuum level. A line also depends on its structure: bonds 0.02 Å shorter moved one molecule's Hf 4f by 0.22 eV.", "not_calculated": "The lines of 1 further sort of atom in or beside the species.", "substrate": {"about": "Its own lines are of a hole on one atom near the clean slab's middle, which is only 4 Å under its outermost atoms, moved by their initial-state shifts to the mean of that element's atoms there.", "binding_energy_eV": {"Al 2p3/2": {"r²SCAN": 80.01, "HSE06": 79.96, "PBEsol": 79.77}, "O 1s": {"r²SCAN": 536.87, "HSE06": 536.83, "PBEsol": 536.89}}, "standard_deviation_of_those_atoms'_levels_in_r²SCAN_eV": {"Al": 0.31, "O": 0.49}, "electronic_permittivity_in_the_slab's_middle_in_r²SCAN": 2.8, "change_of_the_vacuum_level_from_the_clean_face's_in_r²SCAN_eV": -1.27}, "lines": [{"line": "O 1s", "atom": "O1", "which_is": "O in C5H7O2, bonded to C, and to Al of the surface", "atoms_like_it_with_itself": 2, "bond_lengths_ang": {"C": [1.28], "surface Al": [1.81]}, "height_over_the_clean_face's_outermost_heavy_atom_ang": 1.0, "binding_energy_eV": {"r²SCAN": 538.27, "HSE06": 538.24, "PBEsol": 538.26}, "shifts": [{"from": "the substrate's own line", "eV": {"r²SCAN": 1.4, "HSE06": 1.41, "PBEsol": 1.37}, "initial-state_part_in_r²SCAN_eV": 1.26, "final-state_part_in_r²SCAN_eV": 0.14}, {"from": "free Hacac's O bonded to C", "eV": {"r²SCAN": 1.06, "HSE06": 1.05, "PBEsol": 0.93}, "initial-state_part_in_r²SCAN_eV": 1.74, "final-state_part_in_r²SCAN_eV": -0.68}], "in_r²SCAN": {"bader_charge_without_and_with_the_hole_e": [-1.33, -0.78], "species'_gain_of_bader_electrons_with_the_hole": 0.1, "correction_for_the_hole's_images_already_included_eV": 3.03}}, {"line": "C 1s", "atom": "C2", "which_is": "C in C5H7O2, bonded to O and 2 C", "atoms_like_it_with_itself": 2, "bond_lengths_ang": {"O": [1.28], "C": [1.39, 1.49]}, "height_over_the_clean_face's_outermost_heavy_atom_ang": 2.0, "rerun": "So r²SCAN and HSE06 were run again from r²SCAN's own ground state, which stops sooner, with less of that transfer, and those are the values here. Where a transfer is real, the first value may be the better one. PBEsol's correction for the images takes the new dipole too. At first r²SCAN gave 293.11 eV.", "doubt": "Its energy was slow to settle, probably as electrons drifted into a level that the hole pulls down. So every functional's value may include some or all of that transfer, and a measured line may be split, or lie higher. ", "binding_energy_eV": {"r²SCAN": 293.33, "HSE06": 293.56, "PBEsol": 293.2}, "shifts": [{"from": "free Hacac's C bonded to O and 2 C (the mean of 2 such atoms, at 292.87 eV in r²SCAN)", "eV": {"r²SCAN": 0.47, "HSE06": 0.52, "PBEsol": 0.34}, "initial-state_part_in_r²SCAN_eV": 1.45, "final-state_part_in_r²SCAN_eV": -0.98}], "in_r²SCAN": {"bader_charge_without_and_with_the_hole_e": [0.69, -0.38], "species'_gain_of_bader_electrons_with_the_hole": 0.14, "correction_for_the_hole's_images_already_included_eV": 3.08}}, {"line": "C 1s", "atom": "C3", "which_is": "C in C5H7O2, bonded to 3 H and C", "atoms_like_it_with_itself": 2, "bond_lengths_ang": {"H": [1.09, 1.09, 1.1], "C": [1.49]}, "height_over_the_clean_face's_outermost_heavy_atom_ang": 1.7, "binding_energy_eV": {"r²SCAN": 291.26, "HSE06": 291.33, "PBEsol": 291.16}, "shifts": [{"from": "free Hacac's C bonded to 3 H and C (the mean of 2 such atoms, at 291.05 eV in r²SCAN, which lie from 290.88 to 291.21)", "eV": {"r²SCAN": 0.21, "HSE06": 0.24, "PBEsol": 0.12}, "initial-state_part_in_r²SCAN_eV": 1.05, "final-state_part_in_r²SCAN_eV": -0.84}], "in_r²SCAN": {"bader_charge_without_and_with_the_hole_e": [0.0, -1.15], "species'_gain_of_bader_electrons_with_the_hole": 0.07, "range_of_the_like_atoms'_initial-state_shifts_from_this_one_eV": [0.0, 0.08], "correction_for_the_hole's_images_already_included_eV": 3.08}}, {"line": "C 1s", "atom": "C4", "which_is": "C in C5H7O2, bonded to H and 2 C", "atoms_like_it_with_itself": 1, "bond_lengths_ang": {"H": [1.08], "C": [1.39, 1.4]}, "height_over_the_clean_face's_outermost_heavy_atom_ang": 2.3, "binding_energy_eV": {"r²SCAN": 290.55, "HSE06": 290.59, "PBEsol": 290.56}, "shifts": [{"from": "free Hacac's C bonded to H and 2 C", "eV": {"r²SCAN": 0.41, "HSE06": 0.43, "PBEsol": 0.32}, "initial-state_part_in_r²SCAN_eV": 1.24, "final-state_part_in_r²SCAN_eV": -0.83}], "in_r²SCAN": {"bader_charge_without_and_with_the_hole_e": [0.04, -1.24], "species'_gain_of_bader_electrons_with_the_hole": 0.08, "correction_for_the_hole's_images_already_included_eV": 3.12}}, {"line": "Al 2p3/2", "atom": "Al5", "which_is": "surface Al bonded to 3 O, and to 2 O of the species", "atoms_like_it_with_itself": 1, "bond_lengths_ang": {"O": [1.74, 1.82, 1.95], "species O": [1.81, 1.87]}, "height_over_the_clean_face's_outermost_heavy_atom_ang": -0.5, "binding_energy_eV": {"r²SCAN": 79.99, "HSE06": 79.95, "PBEsol": 79.75}, "shifts": [{"from": "the substrate's own line", "eV": {"r²SCAN": -0.02, "HSE06": -0.02, "PBEsol": -0.02}, "initial-state_part_in_r²SCAN_eV": -0.17, "final-state_part_in_r²SCAN_eV": 0.15}], "in_r²SCAN": {"bader_charge_without_and_with_the_hole_e": [2.51, 2.99], "correction_for_the_hole's_images_already_included_eV": 2.82}}, {"line": "O 1s", "atom": "O6", "which_is": "surface O bonded to H and 2 Al", "atoms_like_it_with_itself": 1, "bond_lengths_ang": {"H": [1.04], "Al": [1.78, 1.79]}, "hydrogen_bonds": ["donated to O, 1.52 Å from the H"], "height_over_the_clean_face's_outermost_heavy_atom_ang": -1.3, "binding_energy_eV": {"r²SCAN": 538.68, "HSE06": 538.67, "PBEsol": 538.61}, "shifts": [{"from": "the substrate's own line", "eV": {"r²SCAN": 1.81, "HSE06": 1.84, "PBEsol": 1.72}, "initial-state_part_in_r²SCAN_eV": 1.35, "final-state_part_in_r²SCAN_eV": 0.46}], "in_r²SCAN": {"bader_charge_without_and_with_the_hole_e": [-1.58, -0.9], "correction_for_the_hole's_images_already_included_eV": 2.67}}, {"line": "O 1s", "atom": "O7", "which_is": "surface O bonded to 2 Al", "atoms_like_it_with_itself": 1, "bond_lengths_ang": {"Al": [1.72, 1.73]}, "height_over_the_clean_face's_outermost_heavy_atom_ang": -2.8, "binding_energy_eV": {"r²SCAN": 536.17, "HSE06": 536.1, "PBEsol": 536.2}, "shifts": [{"from": "the substrate's own line", "eV": {"r²SCAN": -0.7, "HSE06": -0.73, "PBEsol": -0.69}, "initial-state_part_in_r²SCAN_eV": -0.49, "final-state_part_in_r²SCAN_eV": -0.21}], "in_r²SCAN": {"bader_charge_without_and_with_the_hole_e": [-1.64, -0.92], "correction_for_the_hole's_images_already_included_eV": 2.61}}, {"line": "Al 2p3/2", "atom": "Al8", "which_is": "surface Al bonded to 5 O", "atoms_like_it_with_itself": 1, "bond_lengths_ang": {"O": [1.8, 1.81, 1.81, 1.9, 1.91]}, "height_over_the_clean_face's_outermost_heavy_atom_ang": -2.4, "binding_energy_eV": {"r²SCAN": 80.05, "HSE06": 80.0, "PBEsol": 79.81}, "shifts": [{"from": "the substrate's own line", "eV": {"r²SCAN": 0.04, "HSE06": 0.03, "PBEsol": 0.04}, "initial-state_part_in_r²SCAN_eV": -0.04, "final-state_part_in_r²SCAN_eV": 0.08}], "in_r²SCAN": {"bader_charge_without_and_with_the_hole_e": [2.5, 2.97], "correction_for_the_hole's_images_already_included_eV": 2.62}}], "agreement_of_the_functionals": {"shifts_whose_sign_they_agree_on": 7, "shifts_whose_sign_they_disagree_on": 0, "other_shifts_within_0.1_eV_of_zero_in_one_or_more": 2, "their_mean_span": "0.08 eV, or 12% of the shifts' mean size"}, "clean_face's_top_atoms'_binding_energies_in_r²SCAN_eV": ["O bonded to 3 Al, 0.7 Å deep: 536.45", "O bonded to 3 Al, 1.3 Å deep: 537.56", "Al bonded to 4 O, 1.8 Å deep: 80.06", "O bonded to 2 Al, 1.2 Å deep: 535.84", "O bonded to 2 Al, 0.9 Å deep: 536.95", "Al bonded to 5 O, 0.9 Å deep: 79.80", "Al bonded to 5 O, 2.2 Å deep: 80.39", "Al bonded to 3 O, 0.5 Å deep: 79.98"], "structure": {"about": "In Å, with z along the outward normal. The atoms with lines are numbered, and the rest of the species and the slab's nearest atoms follow.", "cell_ang": [[10.363, 0.0, 0.0], [-0.074, 10.699, 0.0], [0.0, 0.0, 25.0]], "atoms": ["O1 0.00 0.00 0.00", "C2 -0.38 -0.67 1.02", "C3 -4.11 -1.38 0.64", "C4 -1.69 -1.12 1.23", "Al5 -0.97 0.27 -1.51", "O6 2.86 1.45 -2.31", "O7 -2.57 0.59 -3.79", "Al8 0.70 -1.01 -3.42", "C -2.74 -0.88 0.34", "O -2.60 -0.25 -0.76", "C 0.69 -0.98 2.02", "H -4.86 -0.69 0.25", "H -4.26 -1.54 1.71", "H -4.25 -2.35 0.14", "H -1.90 -1.67 2.13", "H 0.31 -1.47 2.91", "H 1.43 -1.62 1.54", "H 1.20 -0.05 2.29", "H 1.89 1.10 -2.26", "Al -4.12 0.99 -3.18", "Al -1.96 -0.36 -5.10", "O -1.38 1.95 -1.76", "Al 2.61 3.15 -2.79", "Al 3.75 0.28 -3.32", "O -0.26 -0.85 -4.93", "O 1.18 -2.75 -3.58", "O 0.51 0.66 -2.72", "O -0.84 -1.34 -2.34", "O 2.55 -0.85 -3.80", "O -2.76 -1.89 -4.69", "O 0.93 3.29 -2.39", "Al -0.31 2.24 -3.24", "O 4.78 1.32 -4.26", "O -3.60 -2.97 -2.48", "O -5.16 -0.44 -2.54", "O -2.46 0.30 -6.61", "Al 2.86 -2.59 -4.44", "O -4.03 2.43 -2.14", "O 2.75 3.38 -4.52", "Al -2.08 -2.26 -3.07", "Al -5.19 -2.23 -2.72", "Al 0.52 -1.66 -6.38"]}, "run_times": ["the ground state of a slab in VASP, in PBEsol and then r²SCAN and then HSE06, with its answer to a field (114 atoms): 737 s on 16 vCPUs (Intel Xeon).", "a core hole of a slab in VASP, in PBEsol and then r²SCAN and then HSE06, 8 runs (114 atoms): 332 to 889 s each on 16 vCPUs (AMD EPYC, Intel Xeon).", "a core hole of a slab in VASP, in r²SCAN and then HSE06 (114 atoms): 592 s on 16 vCPUs (Intel Xeon)."]}